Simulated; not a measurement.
{"formula": "NaBC6H3F5", "space_group": "P2_1", "property": "Seebeck coefficient against doping and temperature", "of": {"carriers": "holes"}, "method": {"name": "Boltzmann equation at a constant relaxation time, on HSE06's bands with spin–orbit coupling, as our own script fitted them to its levels and r²SCAN's", "program": "The DFT code and BoltzTraP2 26.3.1", "known_error": "In our only tests with gaps over 1 eV in r²SCAN, on three oxides and TiCoSb, whose gaps reach 2.2 eV, it fell short of all 14 measured coefficients, typically by a third. Our checks add no k-points between the lines that a note describes, so a value can occasionally be off by several times what they show, above all where many bands cross near an edge, as in a supercell."}, "notes": ["Each mass is that of one parabolic band with as many holes and the same conductivity or Seebeck coefficient.", "The values without an axis are for grains of all orientations side by side. In so low a symmetry the axes are the conductivity's principal ones, which are found anew at each doping and temperature.", "While one sign of carrier conducts, the coefficient depends on how the relaxation time changes with energy, and not on its length. The second set of values has scattering in proportion to the density of states, which in doped crystals missed measurements by more, nearly always falling short, and sometimes had the wrong sign.", "Doping only moves the Fermi level in the static crystal's bands, which is crude at 10²¹ per cm³. Phonon drag and polarons are left out, and whether the crystal can be so doped or so heated isn't calculated.", "The remaining notes are on the crystal's structure and ground state.", "The gap in r²SCAN+rVV10 is typically 20 to 30% too narrow, by our tests."], "caution": "Some of these results are doubtful; see the notes after them.", "values": {"net_doping_per_cm3": [1e+18, 1e+19, 1e+20, 1e+21], "seebeck_coefficient_microvolt_per_K": {"300 K": [726, 528, 332, 150], "600 K": [792, 594, 395, 198], "900 K": [819, 621, 422, 223]}, "seebeck_coefficient_with_scattering_by_density_of_states_microvolt_per_K": {"300 K": [653, 455, 262, 102], "600 K": [754, 555, 358, 170], "900 K": [802, 604, 406, 212]}, "seebeck_coefficient_by_axis_microvolt_per_K": {"best conducting": {"300 K": [726, 528, 332, 147], "600 K": [786, 588, 389, 190], "900 K": [814, 616, 417, 218]}, "second": {"300 K": [780, 581, 383, 186], "600 K": [827, 628, 430, 229], "900 K": [841, 642, 444, 242]}, "third": {"300 K": [658, 460, 264, 91], "600 K": [749, 550, 353, 163], "900 K": [791, 593, 395, 199]}}, "conductivity_over_relaxation_time_1e18_per_ohm_m_s": {"300 K": [0.007, 0.07, 0.69, 6.1], "600 K": [0.005, 0.049, 0.49, 4.5], "900 K": [0.0038, 0.038, 0.37, 3.5]}, "conductivity_over_relaxation_time_by_axis_1e18_per_ohm_m_s": {"best conducting": {"300 K": [0.015, 0.15, 1.5, 13], "600 K": [0.01, 0.1, 1.0, 9.4], "900 K": [0.0077, 0.077, 0.76, 7.1]}, "second": {"300 K": [0.0032, 0.032, 0.33, 3.5], "600 K": [0.0032, 0.032, 0.33, 3.2], "900 K": [0.0028, 0.028, 0.28, 2.7]}, "third": {"300 K": [0.0026, 0.026, 0.25, 1.4], "600 K": [0.0012, 0.012, 0.12, 0.93], "900 K": [0.00076, 0.0076, 0.075, 0.66]}}, "fermi_level_below_the_valence_band_top_eV": {"300 K": [-0.15, -0.09, -0.03, 0.04], "600 K": [-0.37, -0.25, -0.13, 0.0], "900 K": [-0.6, -0.43, -0.25, -0.06]}, "conductivity_mass_in_electron_masses": {"300 K": [4.0, 4.0, 4.1, 4.6], "600 K": [5.7, 5.7, 5.7, 6.2], "900 K": [7.5, 7.5, 7.5, 8.1]}, "seebeck_mass_in_electron_masses": {"300 K": [6.0, 6.1, 6.1, 6.1], "600 K": [5.0, 5.0, 5.0, 4.7], "900 K": [4.2, 4.2, 4.1, 3.9]}, "highest_power_factor_over_relaxation_time_1e10_W_per_m_K2_s": {"300 K": 14, "600 K": 18, "900 K": 17}, "doping_at_that_power_factor_per_cm3": {"300 K": 8e+20, "600 K": 1e+21, "900 K": 1e+21}, "seebeck_coefficient_at_that_power_factor_microvolt_per_K": {"300 K": 164, "600 K": 198, "900 K": 223}, "gap_of_these_bands_eV": 4.99}, "structure": {"cell": {"a": 4.5, "b": 6.14, "c": 12.531, "beta": 89.49}, "sites": [["Na", "2a", 0.2062, 0, 0.4115], ["B", "2a", 0.2924, 0.2337, 0.5954], ["C", "2a", 0.2518, 0.8872, 0.7214], ["C", "2a", 0.3204, 0.5354, 0.1425], ["C", "2a", 0.3299, 0.7601, 0.8084], ["C", "2a", 0.3765, 0.088, 0.6976], ["C", "2a", 0.4109, 0.6548, 0.23], ["C", "2a", 0.451, 0.3344, 0.1234], ["H", "2a", 0.0505, 0.1804, 0.5605], ["H", "2a", 0.2872, 0.4265, 0.6193], ["H", "2a", 0.4818, 0.212, 0.5246], ["F", "2a", 0.0331, 0.8066, 0.6577], ["F", "2a", 0.1119, 0.6101, 0.0774], ["F", "2a", 0.1947, 0.5712, 0.8284], ["F", "2a", 0.2746, 0.8501, 0.2444], ["F", "2a", 0.3685, 0.2152, 0.0404]], "relaxed_in": "r²SCAN+rVV10", "starting_structure": "a measured one from the Crystallography Open Database"}, "ground_state": {"method": "r²SCAN+rVV10", "program": "dft", "energy_above_hull_meV_per_atom": 727, "magnetic_order": "none"}, "notes_on_the_results": {"notes": ["The bands are r²SCAN's, corrected by a fit to HSE06's own levels at 38 k-points. Near the edges the fit misses a point that is left out of it by about 4 meV, on average.", "The bands have a gap of 4.99 eV, against a gap of 4.06 eV in r²SCAN with spin–orbit coupling.", "The sums count the calculated bands' states within 1.2 eV of the band edges, with BoltzTraP2's limit on the Fermi function's argument (fd._FD_XMAX) set to 60. For the second set, our script finds the mean squared velocity at each energy in bins of 0.005 meV, on up to eight randomly shifted k-meshes.", "BoltzTraP2 interpolated the bands from 1,242 k-points that symmetry leaves distinct, and misses further points near the edges by about 1 meV. The crystal's lattice planes lie up to 12.5 Å apart, so each k-point near a band edge was put on a line of 16 across the zone, at right angles to those planes. As a check, the sums were repeated with lines of half as many, and with a Fourier series that is smoother from one line to the next, each time with other random shifts. That changes the given tables of Seebeck coefficients and conductivities by 2% or less, with a coefficient's size taken as at least 86 μV/K and at most 500.", "The highest power factor is sought among the dopings of 10¹⁷ to 10²¹ per cm³ that give the coefficient the carriers' own sign, and leave the Fermi level within 0.5 eV of the gap. At 600 and 900 K it is still rising at one of those limits.", "The remaining notes are on the crystal's structure and ground state.", "Its volume ends 8% smaller than in the measured structure from which it began. The calculation leaves out thermal and zero-point expansion."]}, "run_times": {"this_property": ["r²SCAN single point (32 atoms, 30 k-points): 20 s on 4 vCPUs (AMD EPYC).", "r²SCAN single point (32 atoms, 112 k-points): 18 s on 16 vCPUs (AMD EPYC).", "r²SCAN single point with band energies, 2 runs (32 atoms, 30 k-points): 10 s (bands at 69 k-points) and 11 s (bands at 25 k-points) on 16 vCPUs (AMD EPYC).", "r²SCAN+SOC single point with band energies, 5 runs (32 atoms, 30 k-points): from 19 s (bands at 8 k-points) to 96 s (bands at 38 k-points) on 16 vCPUs, summing to 4.2 min.", "Gaussian-process model of a hybrid's correction to the bands, 3 runs: 1 s each on 4 vCPUs (AMD EPYC), summing to 3 s.", "HSE06+SOC single point with band energies, 3 runs (32 atoms, 18 k-points, light settings): from 1.9 min to 3.4 min (both of those: bands at 9 k-points) on 32 vCPUs, summing to 7.6 min.", "r²SCAN+SOC single point with band energies, 11 runs (32 atoms, 30 k-points): from 90 s to 3.4 min (both of those: bands at 102 k-points) on 16 vCPUs (Intel Xeon), summing to 29 min.", "BoltzTraP2, band interpolation and Boltzmann transport, 3 runs (32 atoms, 10 bands): from 19 s (626 irreducible k-points) to 33 s (1,242 irreducible k-points) on 4 vCPUs (AMD EPYC), summing to 83 s.", "Together these used 13 vCPU-hours."]}}